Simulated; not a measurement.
{"formula": "SrSn2O3", "space_group": "Pcca", "property": "Bader charges", "method": {"name": "r²SCAN+rVV10, with Bader's analysis of the density", "program": "our DFT code", "known_error": "In our tests on over 100 crystals, our DFT code's and VASP's mean charges of an element differed by 0.01 e in the median, and by about 0.3 e at most, in perchlorates, where our DFT code's match a calculation with all the electrons."}, "notes": ["A Bader charge is not an oxidation state: in a salt it's usually smaller, and in an alloy it also counts how the atoms share the space.", "Our own script averages the atoms' charges, and gives any maximum of the density on a bond between two like atoms of a non-metal or metalloid to those atoms.", "The values leave out spin–orbit coupling.", "The remaining notes are on the crystal's structure and ground state.", "The gap in r²SCAN+rVV10 is typically 20 to 30% too narrow, by our tests."], "values": {"mean_charges_e": {"Sr": 1.61, "Sn": 1.27, "O": -1.39}, "mean_basin_volumes_Å3": {"Sr": 17.3, "Sn": 31.1, "O": 17.0}}, "structure": {"cell": {"a": 5.686, "b": 9.64, "c": 9.831}, "sites": [["Sr", "4d", 0.25, 0, 0.1241], ["Sn", "8f", 0.1326, 0.2878, 0.4097], ["O", "4c", 0, 0.164, 0.25], ["O", "8f", 0.0722, 0.1637, 0.9511]], "relaxed_in": "r²SCAN+rVV10", "starting_structure": "a calculated one from the Open Quantum Materials Database"}, "ground_state": {"method": "r²SCAN+rVV10", "program": "our DFT code", "energy_above_hull_meV_per_atom": 139, "magnetic_order": "none"}, "notes_on_the_results": {"notes": ["The basins leave out 3% of the cell, where the density is under 0.001 electrons per bohr³."]}, "run_times": {"this_property": ["Our DFT code, r²SCAN+rVV10 single point with Bader charges (24 atoms, 72 k-points): 17 s on 16 vCPUs (AMD EPYC)."]}}